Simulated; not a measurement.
{"series": "Exchange of hydroxide, oxide or water for H₃PO₄, to give Ti(IV) with n × phosphate, at a net charge of −2", "what_changes": "the number of ligands, n", "about": "These values are gathered from the members' own records, and the series may have further members that aren't given here. A pair of members is compared in the methods that have both. The methods disagree on it if two put it in opposite orders, each by more than any stated margin, and it's otherwise too close to tell if one is within that margin. Signs are counted likewise. A percentage is null where the mean size is within the margin. Agreement between methods doesn't show that they're right.", "quantities": [{"quantity": "log₁₀ K of exchange, with 12 outer waters", "methods_and_checks": ["Single points in def2-TZVPD and SMD water, with any CCSD(T) in a local approximation (DLPNO) and near its basis limit, on B3LYP-D4's structures and vibrations of the lowest forms that a learned potential proposed, at 25 °C. Any CCSD(T) has ωB97M-V's outer waters. All methods share their arrangements, which scatter by about 6 kJ/mol a solute, so small differences between members may be chance. We found too few measured constants of this sort to check it. As a rough guide, this is the check of our binding constants. Against 553 binding constants that were measured, or follow from measured constants, ωB97M-V's values with 12 outer waters were 2.5 powers of ten off on average (50% of their mean size), with a mean error of +1.8.", "The local approximation can err more for a metal's oxo ions than for other species. On seven such reactions it was within 0.04 eV of canonical CCSD(T) for four, and off by 1.0, 2.2 and 2.3 powers of ten for the rest, the last being for HMnO₄'s pKa with no outer waters, which it puts at −2.0 against the canonical −4.3 (about 50% off)."], "members": [{"member": "n = 1", "note": "[TiO(OH)₄]²⁻ + H₃PO₄ ⇌ [Ti(PO₄)(OH)₃(H₂O)]²⁻ + H₂O.", "ωB97M-V": 12.0, "PBE0-D3(BJ)": 11.3, "r²SCAN-D4": 10.3}, {"member": "n = 2", "note": "[Ti(PO₄)(OH)₃(H₂O)]²⁻ + H₃PO₄ ⇌ [Ti(HPO₄)₂(OH)₂(H₂O)]²⁻ + H₂O.", "ωB97M-V": 7.0, "PBE0-D3(BJ)": 5.3, "r²SCAN-D4": 4.0, "CCSD(T)": 7.4}]}, {"quantity": "log₁₀ K of exchange, with no outer waters", "methods_and_checks": ["Single points in def2-TZVPD and SMD water, with any CCSD(T) in a local approximation (DLPNO) and near its basis limit, on B3LYP-D4's structures and vibrations of the lowest forms that a learned potential proposed, at 25 °C. Each species' form was chosen by ωB97M-V, allowing for outer waters, and so needn't be its lowest without them, or in another method. We found too few measured constants of this sort to check it. As a rough guide, this is the check of our binding constants. Against 553 binding constants that were measured, or follow from measured constants, ωB97M-V's values with no outer waters were 9.3 powers of ten off on average (185% of their mean size), with a mean error of +9.3.", "The local approximation can err more for a metal's oxo ions than for other species. On seven such reactions it was within 0.04 eV of canonical CCSD(T) for four, and off by 1.0, 2.2 and 2.3 powers of ten for the rest, the last being for HMnO₄'s pKa with no outer waters, which it puts at −2.0 against the canonical −4.3 (about 50% off)."], "members": [{"member": "n = 1", "note": "[TiO(OH)₄]²⁻ + H₃PO₄ ⇌ [Ti(PO₄)(OH)₃(H₂O)]²⁻ + H₂O.", "ωB97M-V": 21.6, "PBE0-D3(BJ)": 22.4, "r²SCAN-D4": 23.1, "LC-ωPBE-D3(BJ)": 22.1}, {"member": "n = 2", "note": "[Ti(PO₄)(OH)₃(H₂O)]²⁻ + H₃PO₄ ⇌ [Ti(HPO₄)₂(OH)₂(H₂O)]²⁻ + H₂O.", "ωB97M-V": 13.3, "PBE0-D3(BJ)": 14.2, "r²SCAN-D4": 13.6, "LC-ωPBE-D3(BJ)": 14.2, "CCSD(T)": 13.6}]}, {"quantity": "the product's shortest bond from the centre to that ligand, in Å", "methods_and_checks": ["B3LYP-D4 in C-PCM water, with no outer waters. Each species' form was chosen by ωB97M-V, allowing for outer waters, and so needn't be its lowest without them, or in another method."], "members": [{"member": "n = 1", "note": "In [Ti(PO₄)(OH)₃(H₂O)]²⁻.", "B3LYP-D4": 1.99}, {"member": "n = 2", "note": "In [Ti(HPO₄)₂(OH)₂(H₂O)]²⁻.", "B3LYP-D4": 1.902}]}]}